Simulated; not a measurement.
{"material": "amorphous SiO₂/largely crystalline HfO₂ with an oxide layer of 75% Ce and 25% Sr", "family": "dipole layers between amorphous silica and largely crystalline hafnia", "design": {"dopant": "Sr", "codopant": "Ce", "share": 75}, "added_cations_1e14_per_cm2": {"Ce": 5.44, "Sr": 1.81}, "method": "Learned potentials made this structure. NEP89 quenched the two films, and PET-MAD relaxed them, and then, with every mass set to 25 u, melted the middle of the stack at 5000 K, held it at 3200 K for 4.5 ps, cooled it to 1400 K in 9 ps and then to 100 K, and relaxed it. r²SCAN at 500 eV (PAW, Γ point, dipole correction) then relaxed it for up to 12 steps, towards 0.12 eV/Å. Atoms tagged 0 stayed where the potentials put them, and those tagged 2 moved as one body. The undoped stacks' and crystalline oxides' values were calculated beforehand in the DFT code, with the same PAW files. A threshold shift is the vacuum step of a blank, which is the same stack with a layer of HfO₂, less this stack's.", "check_against_measurements": "This method missed its check: for six elements, differences between mean shifts were 0.32 V off, where 0.25 was allowed and predicting no change gives 0.44. That supports a large change's direction, and not its size. The other quantities are unchecked. No measured shift was compared for Ce. Measured with Sr alone, in other stacks: the most negative of five caps of unknown dose (Kirsch et al., Applied Physics Letters, 2008), whose shifts were 0.25 to 0.6 V in size (Sivasubramani et al., VLSI Symposium 2007).", "limits": "There is no silicon channel, gate metal or fixed charge, and the layer was put at the interface by hand. The potentials have no explicit long-range electrostatics. PET-MAD's energies favour large dipoles more than r²SCAN's do, so it probably exaggerates differences between layers. The slab's free faces can set its gap. The melt's height is fixed by an assumed volume for each oxide, which the added thickness mostly repeats.", "note": "This is one small glass. Its step scatters from glass to glass by 0.6 to 1.2 V, depending on the layer, so only the mean of many is a prediction. A state's shares are as the DFT code divides it among the atoms, and another division would give other shares.", "zero_of_the_shifts": "The blank only adds HfO₂ to HfO₂, which should shift nothing, yet its vacuum step lies 0.26 ± 0.05 V from that of the stack with no layer, for an unknown cause. So the zero of these shifts is unsure by about that much, and those from the blank were mostly more negative than the measured ones.", "threshold_shift_of_all_cells_V": {"mean": -0.599, "standard_error": 0.063, "cells": 122, "mean_from_the_stack_with_no_layer": -0.347}, "r2SCAN": {"vacuum_step_hafnia_less_silica_eV": 0.286, "slab_gap_eV": 0.611, "highest_filled_state_shares": {"Si": 0.0, "O": 0.95, "Hf": 0.04, "Ce": 0.0, "Sr": 0.0}, "lowest_empty_state_shares": {"Si": 0.0, "O": 0.03, "Hf": 0.0, "Ce": 0.97, "Sr": 0.0}, "threshold_shift_V": -1.766, "largest_force_left_eV_per_angstrom": 0.11, "dopants": {"Ce": {"effective_coordination_number": 4.84, "oxygen_bond_angstrom": 2.24, "share_of_its_oxygens_on_Si": 0.46, "share_of_its_oxygens_on_Hf": 0.62}, "Sr": {"effective_coordination_number": 6.59, "oxygen_bond_angstrom": 2.558, "share_of_its_oxygens_on_Si": 0.86, "share_of_its_oxygens_on_Hf": 0.29}}, "Si_O_Si_bridges": 39, "oxygens_on_one_Si": 18, "O_O_bonds": 0}, "structure_from_the_learned_potentials": {"cell_angstrom": [10.5, 10.5, 29.0], "elements": "Si O Si O O O O O O Si O O Si O O O Si O O O Si O O O Si O O O O O Si O Si Si Si Si Si Si O O O O O Si Si O O O Si O O Si O Si Si O O Si O Si O O O O Si O O O O O Si O O Hf O O O O O O O O Hf Hf O Hf O O Hf O O O O O O O O O Hf Hf Hf Hf Hf Hf Hf O Hf O O O O O Hf Hf Hf Hf O O O Hf O O O Hf O O O Hf O O O O O Hf Hf O O O O Hf O Hf O O O Ce O O Ce O O O O Ce Ce O Sr O O Ce O Ce O O Sr O", "tags": "0010100110000100011111110000010100001110001101101101011001100100011011102112212211121121212121122212121112211112112122112222112222121221121212211111111111111111111111", "positions_angstrom": [[4.132, 8.754, 5.725], [2.688, 8.373, 5.024], [1.47, 1.645, 12.053], [7.721, 10.191, 6.086], [9.9, 7.056, 11.014], [3.812, 10.216, 6.333], [1.936, 1.716, 5.844], [4.673, 0.5, 10.102], [5.482, 8.038, 11.183], [5.612, 3.394, 6.437], [0.353, 2.418, 7.934], [10.269, 0.332, 6.44], [8.254, 7.881, 8.261], [9.415, 2.915, 10.083], [8.756, 3.938, 7.696], [3.432, 5.638, 8.143], [9.342, 2.672, 8.527], [4.052, 3.104, 9.986], [8.176, 5.005, 15.796], [7.936, 0.995, 11.178], [4.603, 6.786, 10.689], [6.528, 3.601, 10.694], [10.49, 3.762, 14.403], [1.495, 6.31, 9.88], [0.407, 1.832, 6.395], [3.043, 1.366, 8.113], [9.001, 9.326, 8.244], [4.945, 4.82, 6.014], [0.233, 7.231, 5.345], [2.282, 0.834, 13.158], [9.237, 6.753, 5.783], [3.6, 7.689, 9.677], [8.638, 3.799, 6.069], [2.546, 6.866, 8.768], [3.883, 5.871, 6.588], [1.753, 7.31, 5.871], [0.92, 6.74, 11.358], [9.04, 2.117, 11.454], [2.21, 1.294, 10.602], [9.83, 2.774, 5.568], [2.514, 5.866, 5.693], [5.71, 3.415, 8.041], [10.404, 1.452, 16.629], [8.46, 6.483, 16.519], [7.04, 8.724, 5.867], [6.215, 4.367, 13.275], [9.948, 6.983, 16.328], [8.46, 1.379, 8.049], [5.385, 3.966, 9.575], [1.684, 3.235, 12.297], [4.424, 7.41, 6.613], [8.337, 7.209, 11.246], [5.634, 8.903, 5.063], [7.234, 4.294, 12.01], [1.14, 4.279, 13.439], [9.16, 6.843, 7.406], [8.917, 5.226, 5.356], [3.55, 1.567, 9.651], [7.773, 7.476, 9.72], [3.354, 1.25, 6.545], [6.888, 8.104, 7.389], [1.692, 7.953, 12.08], [7.098, 3.296, 5.772], [4.581, 2.198, 6.033], [8.854, 0.055, 7.199], [5.437, 10.322, 12.885], [10.377, 1.39, 11.995], [1.863, 7.658, 7.49], [7.71, 5.822, 11.783], [5.292, 5.576, 9.826], [5.105, 10.277, 14.467], [8.114, 7.74, 5.121], [9.208, 1.467, 23.922], [1.35, 4.05, 19.062], [2.642, 4.903, 20.4], [6.399, 1.465, 23.972], [9.208, 4.97, 23.92], [7.958, 8.45, 20.316], [1.469, 3.216, 22.161], [3.964, 8.466, 23.923], [0.023, 8.046, 18.876], [8.448, 3.554, 17.984], [1.222, 7.572, 17.229], [0.003, 10.214, 23.549], [3.162, 3.402, 18.219], [6.538, 4.983, 18.701], [3.959, 1.472, 23.918], [5.206, 6.424, 18.075], [7.836, 1.467, 22.45], [2.922, 1.535, 20.339], [4.0, 6.715, 21.964], [3.753, 9.356, 14.742], [9.214, 8.468, 23.923], [7.816, 4.98, 20.306], [2.229, 5.908, 18.232], [3.956, 4.97, 23.924], [6.398, 4.965, 23.974], [3.994, 3.223, 21.964], [9.531, 3.269, 16.176], [5.253, 6.716, 23.549], [6.187, 5.426, 15.017], [2.587, 4.968, 22.448], [8.986, 3.209, 19.856], [9.245, 6.864, 19.82], [3.675, 6.579, 19.578], [6.719, 3.217, 22.16], [0.006, 6.716, 23.545], [2.219, 6.499, 15.767], [4.22, 0.173, 17.408], [1.787, 0.143, 18.49], [2.931, 8.392, 20.325], [9.245, 3.215, 21.966], [2.752, 4.443, 16.4], [4.358, 2.935, 19.829], [7.836, 4.967, 22.449], [3.61, 10.21, 19.469], [9.248, 10.215, 21.965], [1.149, 4.967, 23.971], [5.397, 9.02, 19.171], [6.922, 10.212, 19.778], [1.148, 1.465, 23.976], [6.405, 8.468, 23.975], [6.722, 10.216, 22.157], [5.248, 3.217, 23.547], [3.21, 8.201, 17.814], [8.131, 6.391, 18.145], [6.724, 6.718, 22.163], [5.256, 10.215, 23.548], [1.472, 10.217, 22.161], [3.998, 10.213, 21.966], [0.758, 4.141, 17.074], [9.248, 6.718, 21.963], [0.195, 2.373, 19.345], [2.591, 8.468, 22.449], [2.585, 1.467, 22.45], [2.54, 2.553, 15.672], [4.836, 4.357, 15.905], [1.475, 6.718, 22.155], [5.319, 1.038, 19.743], [10.499, 3.215, 23.549], [7.758, 0.064, 18.024], [7.84, 8.467, 22.45], [1.155, 8.465, 23.972], [7.086, 7.146, 15.942], [10.285, 5.071, 19.792], [5.125, 8.4, 16.944], [6.223, 9.827, 15.558], [4.886, 6.863, 14.671], [10.301, 0.155, 18.257], [5.855, 3.154, 18.339], [7.992, 1.493, 20.333], [1.002, 9.385, 16.39], [0.868, 5.63, 12.565], [2.39, 0.556, 16.011], [6.628, 9.875, 11.103], [7.781, 2.245, 15.67], [4.104, 2.931, 13.424], [8.462, 3.307, 12.395], [4.81, 1.301, 14.966], [6.322, 1.494, 16.805], [5.101, 4.93, 20.057], [2.963, 6.982, 13.845], [2.546, 4.65, 14.211], [8.009, 8.533, 12.074], [3.28, 9.65, 11.645], [3.845, 6.158, 11.962]]}, "structure_after_r2SCAN": {"cell_angstrom": [10.5, 10.5, 29.0], "elements": "Si O Si O O O O O O Si O O Si O O O Si O O O Si O O O Si O O O O O Si O Si Si Si Si Si Si O O O O O Si Si O O O Si O O Si O Si Si O O Si O Si O O O O Si O O O O O Si O O Hf O O O O O O O O Hf Hf O Hf O O Hf O O O O O O O O O Hf Hf Hf Hf Hf Hf Hf O Hf O O O O O Hf Hf Hf Hf O O O Hf O O O Hf O O O Hf O O O O O Hf Hf O O O O Hf O Hf O O O Ce O O Ce O O O O Ce Ce O Sr O O Ce O Ce O O Sr O", "tags": "0010100110000100011111110000010100001110001101101101011001100100011011102112212211121121212121122212121112211112112122112222112222121221121212211111111111111111111111", "positions_angstrom": [[4.132, 8.754, 5.725], [2.688, 8.373, 5.024], [1.56, 1.638, 12.024], [7.721, 10.191, 6.086], [10.022, 7.351, 11.007], [3.812, 10.216, 6.333], [1.936, 1.716, 5.844], [4.737, 0.412, 10.008], [5.391, 7.946, 11.324], [5.612, 3.394, 6.437], [0.353, 2.418, 7.934], [10.269, 0.332, 6.44], [8.254, 7.881, 8.261], [9.447, 2.866, 10.087], [8.756, 3.938, 7.696], [3.432, 5.638, 8.143], [9.342, 2.672, 8.527], [4.144, 3.038, 10.016], [8.375, 4.947, 15.714], [8.092, 0.793, 11.046], [4.6, 6.704, 10.675], [6.65, 3.558, 10.603], [10.574, 3.7, 14.279], [1.484, 6.313, 9.854], [0.407, 1.832, 6.395], [3.043, 1.366, 8.113], [9.001, 9.326, 8.244], [4.945, 4.82, 6.014], [0.233, 7.231, 5.345], [2.388, 0.87, 13.144], [9.237, 6.753, 5.783], [3.635, 7.654, 9.664], [8.638, 3.799, 6.069], [2.546, 6.866, 8.768], [3.883, 5.871, 6.588], [1.753, 7.31, 5.871], [0.97, 6.761, 11.351], [9.116, 1.964, 11.413], [2.299, 1.232, 10.586], [9.83, 2.774, 5.568], [2.514, 5.866, 5.693], [5.71, 3.415, 8.041], [10.69, 1.399, 16.514], [8.749, 6.432, 16.389], [7.04, 8.724, 5.867], [6.374, 4.448, 13.129], [10.256, 6.878, 16.186], [8.46, 1.379, 8.049], [5.442, 3.936, 9.574], [1.746, 3.234, 12.179], [4.424, 7.41, 6.613], [8.458, 7.172, 11.231], [5.634, 8.903, 5.063], [7.405, 4.209, 11.906], [1.186, 4.282, 13.313], [9.16, 6.843, 7.406], [8.917, 5.226, 5.356], [3.622, 1.516, 9.633], [7.801, 7.493, 9.735], [3.354, 1.25, 6.545], [6.888, 8.104, 7.389], [1.873, 7.864, 12.097], [7.098, 3.296, 5.772], [4.581, 2.198, 6.033], [8.854, 0.055, 7.199], [5.596, 10.397, 12.722], [10.483, 1.3, 11.95], [1.863, 7.658, 7.49], [8.08, 5.651, 11.6], [5.368, 5.556, 9.784], [5.303, 10.29, 14.317], [8.114, 7.74, 5.121], [9.555, 1.348, 23.765], [1.631, 3.955, 18.926], [3.007, 4.728, 20.236], [6.746, 1.346, 23.816], [9.556, 4.851, 23.763], [8.27, 8.351, 20.153], [1.816, 3.097, 22.004], [4.311, 8.347, 23.766], [0.316, 7.968, 18.749], [8.696, 3.478, 17.873], [1.504, 7.546, 17.124], [0.35, 10.095, 23.392], [3.446, 3.354, 18.037], [6.864, 4.888, 18.542], [4.306, 1.353, 23.761], [5.484, 6.321, 17.92], [8.183, 1.348, 22.292], [3.237, 1.442, 20.156], [4.347, 6.596, 21.807], [3.945, 9.365, 14.508], [9.562, 8.349, 23.766], [8.145, 4.884, 20.151], [2.535, 5.892, 18.131], [4.303, 4.851, 23.767], [6.745, 4.846, 23.817], [4.341, 3.104, 21.806], [9.752, 3.175, 16.084], [5.6, 6.597, 23.392], [6.451, 5.43, 14.89], [2.935, 4.849, 22.29], [9.29, 3.109, 19.735], [9.547, 6.759, 19.687], [4.026, 6.415, 19.495], [7.066, 3.098, 22.003], [0.353, 6.598, 23.388], [2.575, 6.503, 15.684], [4.522, 0.22, 17.256], [2.08, 0.095, 18.306], [3.3, 8.267, 20.127], [9.592, 3.096, 21.809], [2.974, 4.402, 16.284], [4.649, 2.852, 19.666], [8.183, 4.848, 22.292], [3.901, 10.116, 19.275], [9.595, 10.096, 21.808], [1.496, 4.848, 23.814], [5.719, 8.965, 18.925], [7.225, 10.111, 19.654], [1.496, 1.346, 23.82], [6.752, 8.349, 23.818], [7.069, 10.097, 22.0], [5.595, 3.098, 23.39], [3.466, 8.33, 17.538], [8.427, 6.329, 18.008], [7.071, 6.599, 22.006], [5.603, 10.096, 23.39], [1.819, 10.098, 22.004], [4.346, 10.094, 21.809], [1.008, 4.096, 16.952], [9.596, 6.599, 21.806], [0.489, 2.278, 19.19], [2.938, 8.349, 22.292], [2.932, 1.348, 22.293], [2.775, 2.54, 15.504], [4.999, 4.382, 15.621], [1.822, 6.599, 21.998], [5.646, 0.959, 19.569], [10.846, 3.096, 23.392], [8.078, -0.049, 17.888], [8.188, 8.348, 22.293], [1.503, 8.346, 23.815], [7.41, 7.152, 15.799], [10.601, 4.98, 19.649], [5.419, 8.311, 16.767], [6.446, 9.781, 15.342], [5.209, 6.925, 14.542], [10.536, 0.062, 18.124], [6.106, 3.098, 18.126], [8.329, 1.374, 20.157], [1.169, 9.35, 16.296], [0.747, 5.572, 12.427], [2.644, 0.526, 15.942], [6.68, 9.742, 11.007], [8.044, 2.149, 15.563], [4.224, 2.981, 13.38], [8.475, 3.092, 12.383], [5.04, 1.301, 14.836], [6.568, 1.384, 16.708], [5.462, 4.825, 19.928], [3.249, 6.941, 13.767], [2.569, 4.687, 14.088], [7.914, 8.374, 12.127], [3.35, 9.665, 11.688], [3.841, 5.918, 11.858]]}, "run_times": ["melt and quench of 2 cells with the learned potential PET-MAD, 64 runs (166 atoms): 2,033 to 5,588 s each on 4 vCPUs (AMD EPYC, Intel Xeon).", "r²SCAN relaxation, 128 runs (166 atoms): 487 to 14,001 s each on 16 vCPUs (AMD EPYC, Intel Xeon).", "HSE06 single point, 4 runs (166 atoms): 531 to 1,068 s each on 16 vCPUs (AMD EPYC, Intel Xeon)."]}